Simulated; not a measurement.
{"formula": "Ba6RhAs2I3", "space_group": "C2/m", "property": "Bader charges", "method": {"name": "r²SCAN+rVV10, with Bader's analysis of the density", "program": "our DFT code", "known_error": "In our tests on over 100 crystals, our DFT code's and VASP's mean charges of an element differed by 0.01 e in the median, and by about 0.3 e at most, in perchlorates, where our DFT code's match a calculation with all the electrons."}, "notes": ["A Bader charge is not an oxidation state: in a salt it's usually smaller, and in an alloy it also counts how the atoms share the space.", "Our own script averages the atoms' charges, and gives any maximum of the density on a bond between two like atoms of a non-metal or metalloid to those atoms.", "The values leave out spin–orbit coupling.", "The remaining notes are on the crystal's structure and ground state.", "In our tests on compounds of Rh, Ir, Pd, Pt or Au with oxygen or a halogen, the gap in r²SCAN+rVV10 was typically 30 to 50% narrower than HSE06's, which may itself be too wide."], "structure": {"cell": {"a": 8.16, "b": 14.13, "c": 8.7, "beta": 108.23}, "sites": [["Ba", "4i", 0.2534, 0, 0.799], ["Ba", "8j", 0.227, 0.1602, 0.2002], ["Rh", "2a", 0, 0, 0], ["As", "4g", 0, 0.3336, 0], ["I", "2d", 0, 0.5, 0.5], ["I", "4h", 0, 0.1696, 0.5]], "relaxed_in": "r²SCAN+rVV10", "starting_structure": "a calculated one from the Alexandria database"}, "values": {"mean_charges_e": {"Ba": 1.29, "Rh": -1.61, "As": -1.83, "I": -0.82}, "mean_basin_volumes_Å3": {"Ba": 30.2, "Rh": 39.9, "As": 46.3, "I": 54.2}}, "ground_state": {"method": "r²SCAN+rVV10", "program": "our DFT code", "energy_above_hull_meV_per_atom": 0, "magnetic_order": "none"}, "run_times": {"this_property": ["Our DFT code, r²SCAN+rVV10 single point with Bader charges (12 atoms, 100 k-points): 16 s on 16 vCPUs (AMD EPYC)."]}}